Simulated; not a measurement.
{"formula": "RhPdGe2", "space_group": "Pmc2_1", "property": "electron–phonon coupling and superconductivity", "method": {"name": "Harmonic phonons and their coupling to the electrons by linear response in r²SCAN, without spin–orbit coupling, and then the isotropic Eliashberg equations, with an assumed μ* of 0.13, the conventional value (arXiv:cond-mat/9604124), which we take at the phonons' root mean square energy", "program": "dft", "known_error": "In our tests on 39 superconductors it gave 0.3 to 5.5 times the measured transition temperature, and typically 1.3 times, on 20 its λ was typically 1.5 times the value inferred from experiment, and a few metals that hardly superconduct, or don't, got transitions of up to 12 K."}, "notes": ["The mesh of phonons stands for a supercell 11 Å wide. The electrons' smearing of 0.4 eV, with which the phonons were calculated, can hide a weak charge-density wave. For the sums over the Fermi surface, the phonons and their coupling were interpolated onto a much denser mesh.", "Our own script gets the gap at 0 K, which is Δ and not 2Δ, from the isotropic transition by Mitrović's fit, the coherence length from that gap, and the penetration depth from λ and the plasma energy, as means over directions for a crystal without defects."], "caution": "Some of these results are doubtful; see the notes after them.", "structure": {"cell": {"a": 3.52, "b": 6.305, "c": 5.622}, "sites": [["Rh", "2a", 0, 0.0524, 0], ["Pd", "2b", 0.5, 0.4442, 0.0035], ["Ge", "2a", 0, 0.3175, 0.3177], ["Ge", "2b", 0.5, 0.1629, 0.6931]], "relaxed_in": "r²SCAN", "starting_structure": "a calculated one from the Open Quantum Materials Database"}, "values": {"electron_phonon_coupling_lambda": 0.49, "lambda_by_the_element_that_moves": {"Rh": 0.15, "Pd": 0.14, "Ge": 0.2}, "three_lowest_branches_share_of_lambda_percent": 37, "most_strongly_coupled_share_of_the_zone_that_gives_half_of_lambda_percent": 28, "superconducting_temperature_K": 0.83, "superconducting_temperature_at_other_mu_star_K": {"0.10": 1.5, "0.16": 0.41}, "superconducting_temperature_anisotropic_K": 1.1, "superconducting_temperature_by_mcmillans_formula_K": 0.98, "superconducting_temperature_by_allen_and_dynes_formula_K": 1.0, "superconducting_gap_meV": 0.13, "gap_spread_percent": 64, "london_penetration_depth_nm": 66, "coherence_length_nm": 530, "sommerfeld_coefficient_with_phonon_enhancement_mJ_per_K2_per_mol_of_formula_units": 5.0, "states_of_both_spins_at_fermi_level_per_eV_per_atom": 0.36, "plasma_energy_eV": 3.6, "root_mean_square_fermi_speed_1e6_m_per_s": 0.47, "coupling_weighted_logarithmic_mean_phonon_energy_meV": 13, "coupling_weighted_root_mean_square_phonon_energy_meV": 17, "lambda_times_mean_square_phonon_energy_meV2": 140, "phonon_energy_below_which_half_of_lambda_lies_meV": 14, "highest_phonon_energy_meV": 33}, "ground_state": {"method": "r²SCAN", "program": "dft", "energy_above_hull_meV_per_atom": 0, "magnetic_order": "none"}, "notes_on_the_results": {"notes": ["The density of states is averaged over much less than 0.1 eV, and a mean over that range differs from it.", "The anisotropic transition temperature is from equations that let the gap vary over the Fermi surface, and follow the density of states away from the Fermi level. At a quarter of that temperature, the middle 90% of the states at the Fermi level have gaps of 0.11 to 0.20 meV, a spread of 64% of their mean.", "With an eighth of the points on the mesh for the Fermi surface, λ comes out within 1%, and the transition within 0.1 K. The density of states on the mesh for the Fermi surface is 5% above the converged one, so λ is probably about as much too high. The figure that is given for the states at the Fermi level is the converged one, and not the mesh's. The phonons' own mesh wasn't refined. At q = (0, 0, 0.5), q = (0, 0.5, 0.5), q = (0.5, 0, 0) and q = (0.5, 0.5, 0) in the reciprocal axes of the cell that is given, where a distortion would double the primitive cell, the phonons are merely interpolated, so an instability there could be missed.", "The Fermi level lies on a narrow peak, where the density of states is 28% above its mean over about 0.2 eV either way. The smeared phonons don't feel that peak, and scattering would wash it out, so λ may be too high."]}, "run_times": {"this_property": ["r²SCAN single point, 2 runs (8 atoms): 11 s (72 k-points) and 49 s (672 k-points) on 4 vCPUs (Intel Xeon).", "r²SCAN relaxation (8 atoms, 320 k-points, 6 steps): 8 s on 16 vCPUs (AMD EPYC).", "r²SCAN DFPT electron–phonon coupling with its ground state, Boltzmann resistivity and Eliashberg equations (8 atoms, 324 k-points, 12-point q-mesh, 6,144-point fine k- and q-mesh): 24 min on 60 vCPUs (Intel Xeon).", "Together these used 24 vCPU-hours."]}}